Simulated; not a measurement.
{"formula": "Mg6CdZnO8", "space_group": "P4/mmm", "property": "point defect", "of": {"defect": "Li on Mg's site", "site": ["Mg", "1a", 0, 0, 0]}, "method": {"name": "r²SCAN supercell at one k-point, searched from several starting structures in PBEsol, corrected for its size, and set against HSE06's band edges", "program": "VASP 6.6.1, with our DFT code for the band edges and the permittivity, and pydefect 0.10.1 for the correction", "known_error": "Twenty-four acceptors' levels were 0.26 eV from measured ones on average, and mostly too deep; formation energies were 0.5 eV off for Schottky and Frenkel pairs, nearly all in halides, and a like calculation of neutral oxygen vacancies was 0.8 eV off."}, "notes": ["Charges from +1 to −1 were calculated, in a supercell of 80 atoms whose images lie 9.6 Å apart. There, at one mean-value k-point, away from Γ, VASP relaxed twelve defect structures with PBEsol, and then, with r²SCAN, the best at each charge that the defect held. A relaxation stops, often at its first step in the second functional, once it is predicted to gain under 4 meV more in the first or 8 meV in the second, and that gain is counted. One that runs out of steps may have up to 50 meV left. The size correction (after Kumagai and Oba) uses a static permittivity of 12.9 to 15.3 by axis. Of three sites it is on the one that is lowest at a charge of −1, by 0.03 and 0.10 eV in PBEsol. Its other charges were started only there, and on another site its levels may differ.", "The remaining notes are on the crystal's structure and ground state.", "The gap of an oxide of Zn, Cd, In or tetravalent Sn in r²SCAN is often half the real one."], "caution": "Some of these results are doubtful; see the notes after them.", "values": {"host_band_gap_eV": 2.96, "stable_charges": [0, -1], "transition_levels": [{"charges": "0/-1", "above_valence_band_eV": 0.04, "below_conduction_band_eV": 2.92, "kind": "shallow acceptor"}], "formation_energy_with_fermi_level_at_valence_band_top_eV": {"0": 0.28, "-1": 0.32}, "formation_energy_with_fermi_level_in_mid_gap_eV": -1.16, "growth_for_these_energies": {"favours_the_defect": "most", "chemical_potentials_from_elements_at_0_K_eV": {"Li": -2.47, "Mg": -4.85}, "in_equilibrium_with": ["the phases into which the crystal would decompose, in its place", "O₂ gas at 1000 K and 1 bar", "solid MgO from the Materials Project", "solid ZnO from the Materials Project", "solid Li₁₀Zn₄O₉ from the Materials Project"]}}, "structure": {"cell": {"a": 4.32, "c": 8.57}, "sites": [["Mg", "1a", 0, 0, 0], ["Mg", "1b", 0, 0, 0.5], ["Mg", "4i", 0, 0.5, 0.2565], ["Cd", "1c", 0.5, 0.5, 0], ["Zn", "1d", 0.5, 0.5, 0.5], ["O", "2e", 0, 0.5, 0.5], ["O", "2f", 0, 0.5, 0], ["O", "2g", 0, 0, 0.25], ["O", "2h", 0.5, 0.5, 0.2651]], "relaxed_in": "r²SCAN", "starting_structure": "a calculated one from the Materials Project"}, "ground_state": {"method": "r²SCAN", "program": "our DFT code", "energy_above_hull_meV_per_atom": 79, "magnetic_order": "none"}, "notes_on_the_results": {"notes": ["Aligned by the mean electrostatic potential, HSE06's valence-band top lies 0.78 eV below r²SCAN's, and its conduction-band bottom 0.14 eV above r²SCAN's, whose gap is 2.04 eV with the supercell's settings. Unless it is said below, a deep level stays put while those edges move, so its depth changes by that edge's shift.", "The level (0/−1) is shallow: no deeper state of its hole was found by a search that began in PBEsol, and a hydrogen-like model with a calculated band mass of 0.66 free-electron masses binds it by roughly 0.043 eV.", "At a charge of −1, it has 6 O at 2.17 to 2.29 Å, where Mg had 6 O at 2.15 Å.", "These energies put the crystal 79 meV per atom above its competing phases of other formulas, so it is taken as level with them, which narrows the chemical potentials' range or fixes them.", "With the Fermi level at the valence-band top, the formation energy is 2.79 eV at a charge of +1. By these runs that charge is never stable, and in a larger cell the defect may not keep it.", "O₂ is taken as no richer than at 1000 K and 1 bar, and all else is at 0 K. With the Fermi level less than 2.65 eV below the conduction-band bottom its energy is below zero, so it would form until it had pushed the Fermi level back. No growth is in equilibrium with so unstable a crystal. Its own atoms' chemical potentials are on average 0.08 eV higher than those that are used, and one element's may be many times that, which would shift the formation energies, but not the levels.", "Only the nearest neighbours are listed, so longer bonds may be left out. HSE06 often makes so wide a gap too narrow, by a few tenths of an eV or, in the widest, by over 2 eV, so levels may lie further from one edge or both than is given, and one just inside the true gap may be missed. The edges' error also passes into the formation energies of charged states, and of those with a shallow or localised carrier.", "Another form of this crystal is 1 meV per atom lower, so this one may be unstable to a distortion that this supercell can't hold."]}, "run_times": {"this_property": ["Our DFT code, r²SCAN single point (16 atoms, 64 k-points): 8 s on 4 vCPUs (Intel Xeon).", "Our DFT code, HSE06 single point (16 atoms, 64 k-points): 21 s on 16 vCPUs (Intel Xeon).", "Our DFT code, r²SCAN single point with band energies (16 atoms, 128 k-points, bands at 4 k-points): 10 s on 4 vCPUs (Intel Xeon).", "Our DFT code, r²SCAN DFPT Γ-point phonons, permittivity and Born charges with their ground state (16 atoms, 64 k-points, further k-points of its own for the field's response): 37 s on 16 vCPUs (AMD EPYC).", "pydefect, finite-size charge corrections, 12 runs: 2 to 3 s each on 4 vCPUs (AMD EPYC), summing to 27 s.", "Its runs, timed or not, include those on the perfect crystal, and any on an element, but not those behind its hull of competing phases."]}}